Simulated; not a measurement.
{"formula": "NiAuGa2Te4", "space_group": "I-4", "property": "Bader charges", "method": {"name": "r²SCAN+rVV10, with Bader's analysis of the density", "program": "our DFT code", "known_error": "In our tests on over 100 crystals, our DFT code's and VASP's mean charges of an element differed by 0.01 e in the median, and by about 0.3 e at most, in perchlorates, where our DFT code's match a calculation with all the electrons."}, "notes": ["A Bader charge is not an oxidation state: in a salt it's usually smaller, and in an alloy it also counts how the atoms share the space.", "Our own script averages the atoms' charges, and gives any maximum of the density on a bond between two like atoms of a non-metal or metalloid to those atoms.", "Electrons between the atoms, as in an electride, count as an atom's unless the density has a maximum there.", "The values leave out spin–orbit coupling.", "The remaining notes are on the crystal's structure and ground state.", "r²SCAN+rVV10 can give a metal moments that are too large, or that the real one lacks, and can choose the wrong order."], "structure": {"cell": {"a": 6.142, "c": 11.793}, "sites": [["Ni", "2a", 0, 0, 0], ["Au", "2c", 0, 0.5, 0.25], ["Ga", "2b", 0, 0, 0.5], ["Ga", "2d", 0, 0.5, 0.75], ["Te", "8g", 0.2355, 0.2443, 0.8824]], "relaxed_in": "r²SCAN+rVV10", "starting_structure": "a calculated one from the Open Quantum Materials Database"}, "values": {"mean_charges_e": {"Ni": 0.16, "Au": -0.28, "Ga": 0.64, "Te": -0.29}, "mean_basin_volumes_Å3": {"Ni": 16.6, "Au": 28.4, "Ga": 18.6, "Te": 35.1}}, "ground_state": {"method": "r²SCAN+rVV10", "program": "our DFT code", "energy_above_hull_meV_per_atom": 90, "magnetic_order": "antiferromagnetic"}, "run_times": {"this_property": ["Our DFT code, r²SCAN+rVV10 single point with Bader charges (16 atoms, 216 k-points, spin-polarised): 2.3 min on 16 vCPUs (AMD EPYC)."]}}